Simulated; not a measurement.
{"reaction": "Li(guan) → Li + guan", "what": "Loss of guan from (N,N'-diisopropyl-2-dimethylamidoguanidinato)lithium as a radical, in the gas", "ligands": {"guan": "N,N'-diisopropyl-2-dimethylamidoguanidinato"}, "about": "Each species is calculated as one uncharged molecule in vacuum, in its lowest form found, whatever its form in a real solid, liquid or vapour. Molecules are chosen to fill series, and some have never been made.", "series": ["Loss of guan from M(guan) as a radical, in the gas", "Loss of X from LiX as a radical, in the gas"], "method": {"program": "The DFT code, in Gaussian basis sets, with all electrons and scalar relativity (X2C).", "structures": "Shapes, conformers and spins were searched with the learned potential OrbMol-v2. The lowest few of each spin were then relaxed in PBE0-D3(BJ), which also gave the harmonic vibrations. That used x2c-TZVPPall on C and H, and the energies' basis on other atoms.", "energies": "Single points on those structures, each with a search for lower electronic states, in x2c-TZVPPall (quadruple zeta from K on) with added diffuse functions, and with no counterpoise correction. Open shells are unrestricted, and so is a singlet where that lowers it. Each species has the spin that is lowest in ωB97M-V, which is the main method. ωB97M(2) is a double hybrid.", "CCSD(T)": "On restricted Hartree–Fock orbitals, in x2c-TZVPPall, plus MP2's change on going to x2c-QZVPPall with added diffuse functions. Hf to Hg instead have cc-pwCVTZ-PP and cc-pwCVQZ-PP, with core potentials. The valence is correlated, with any shells just under it, and the rest is frozen. It isn't extrapolated to a complete basis. Where CCSD(T)'s reference wasn't Hartree–Fock's lowest determinant, both runs of MP2 kept that reference, by maximum overlap. ", "thermal_terms": "An ideal gas at 1 bar, of rigid rotors with PBE0-D3(BJ)'s unscaled harmonic vibrations. The entropy of modes under about 100 cm⁻¹ is damped by Grimme's formula. Only one conformer counts, so entropies and free energies of floppy molecules are rough. All the methods share these terms, and the spin–orbit shift.", "charges_and_bond_orders": "Intrinsic charges and spin populations come from the DFT code's own form of intrinsic atomic orbitals, and bond orders are Wiberg–Mayer indices in similar orbitals.", "spin_orbit_coupling": "Only degenerate radicals' first-order lowering is counted, from their PBE0 orbitals, or for a free atom from the DFT code's built-in PBE atom."}, "check_against_measurements": "This reaction counts as unchecked, as the check had too few cases like it. On 36 measured main-group bond enthalpies (nearly all to H, halogens or alkyls, and none of them to Ga or In), ωB97M-V is off by a mean of 10 kJ/mol (3.1%), and passes the marks that were set beforehand.", "check_of_the_search": "Of 139 random reactions that were searched again, with 2.5 times the effort and other random starts, 0 of 263 species and 2 of 32 saddles came out over 4 kJ/mol lower. The largest fall in a barrier was 41 kJ/mol (13%). The reaction enthalpies moved by a mean of 0.1 kJ/mol (0.04%). That leaves out 1 whose repeat hadn't ended.", "doubts": ["Some of these results are doubtful; see the notes after them."], "products_less_reactants": {"enthalpy_at_298_K_kJ_per_mol": {"ωB97M-V": 367.7, "PBE0-D3(BJ)": 344.7, "r²SCAN-D4": 339.6, "ωB97M(2)": 360.5, "CCSD(T)": 366.3}, "agreement": "The 5 values agree on its sign. They span 28 kJ/mol, or 8% of ωB97M-V's.", "its_parts_kJ_per_mol": {"ωB97M-V electronic energy": 372.9, "spin–orbit shift": 0.0, "PBE0-D3(BJ) zero-point energy": -9.3, "heating to 298 K": 4.1}, "PBE0-D3(BJ)_entropy_at_298_K_J_per_mol_K": 133, "ωB97M-V_Gibbs_energy_at_1_bar_kJ_per_mol": {"298 K": 328, "500 K": 301, "700 K": 274}, "D3(BJ)_dispersion's_part_of_PBE0's_value_kJ_per_mol": 9.2}, "the_broken_bond_in_PBE0-D3(BJ)": {"ligand": "guan", "binds": "by 2 of its 2 possible donor atoms", "distances_Å": {"Li–N": [1.874, 1.878]}, "sum_of_those_bonds'_orders": 0.32, "ligand's_intrinsic_charge_e": -0.84, "ligand's_Bader_charge_e": -0.9, "electronic_energy_to_part_the_unrelaxed_fragments_kJ_per_mol": 410, "their_relaxation_afterwards_kJ_per_mol": {"the rest": 0, "the ligand": -62}}, "ceilings_on_the_rate": {"method": "A rough ceiling, as no path was searched: the equilibrium constant, times the rate at which the two products would rejoin if every collision of hard spheres 5 Å across did so, and at most kT/h. A barrier to rejoining, a change of spin or the need to line up makes the real rate lower, perhaps by powers of ten. It's the forward rate alone, in the high-pressure limit, so a small molecule at a reactor's pressure can be far slower, and a surface far faster. The rates aren't checked against measurements, and an error of 10 kJ/mol changes one 8-fold at 300 °C. The methods share their entropies, whose error can be tenfold too, and isn't in the spread.", "200 °C": {"log10_of_the_rate_per_s": {"ωB97M-V": -23.5, "PBE0-D3(BJ)": -20.9, "r²SCAN-D4": -20.4, "ωB97M(2)": -22.7, "CCSD(T)": -23.3}, "spread_across_methods_in_powers_of_ten": 3.1, "in_ωB97M-V": {"set_by": "the products' parting", "ΔH_kJ_per_mol": 368, "log10_of_the_prefactor_of_exp(−ΔH/RT)_per_s": 17.2}}, "300 °C": {"log10_of_the_rate_per_s": {"ωB97M-V": -16.4, "PBE0-D3(BJ)": -14.3, "r²SCAN-D4": -13.9, "ωB97M(2)": -15.8, "CCSD(T)": -16.3}, "spread_across_methods_in_powers_of_ten": 2.6, "in_ωB97M-V": {"set_by": "the products' parting", "ΔH_kJ_per_mol": 368, "log10_of_the_prefactor_of_exp(−ΔH/RT)_per_s": 17.2}}, "400 °C": {"log10_of_the_rate_per_s": {"ωB97M-V": -11.5, "PBE0-D3(BJ)": -9.7, "r²SCAN-D4": -9.3, "ωB97M(2)": -10.9, "CCSD(T)": -11.4}, "spread_across_methods_in_powers_of_ten": 2.2, "in_ωB97M-V": {"set_by": "the products' parting", "ΔH_kJ_per_mol": 369, "log10_of_the_prefactor_of_exp(−ΔH/RT)_per_s": 17.1}}}, "species": [{"species": "Li(guan)", "name": "(N,N'-diisopropyl-2-dimethylamidoguanidinato)lithium", "formula": "C9H20LiN3", "spin": "singlet", "starts_relaxed": {"by the learned potential": 32, "by DFT, until clearly higher": 2}, "in_PBE0-D3(BJ)": {"bonds_to_the_centre": [{"ligand": "guan", "count": 1, "binds": "by 2 of its 2 possible donor atoms", "distances_Å": {"Li–N": [1.874, 1.878]}, "sum_of_those_bonds'_orders": 0.32, "ligand's_intrinsic_charge_e": -0.84}], "angles_degrees": {"N–Li–N": [74]}, "centre's_charge_e": {"intrinsic": 0.84, "Bader": 0.9}, "dipole_moment_D": 1.39, "highest_filled_level_eV": -5.15, "orbital_gap_eV": 4.63, "zero_point_energy_kJ_per_mol": 761.6, "entropy_at_298_K_J_per_mol_K": 518, "strongest_harmonic_infrared_bands_[cm⁻¹,km/mol]": [[1535, 967], [1549, 192], [2990, 180], [3028, 174], [3111, 161]], "atoms_Å": "Li 0.000 0.000 0.000; C 2.040 1.271 -3.014; C 1.867 1.915 -1.641; C 0.801 2.997 -1.700; N 1.480 0.966 -0.623; C 2.160 -0.159 -0.391; N 3.528 -0.271 -0.617; C 4.087 -1.431 -1.250; C 4.424 0.833 -0.435; N 1.454 -1.185 0.082; C 2.050 -2.199 0.915; C 1.636 -1.983 2.369; C 1.629 -3.584 0.448; H 2.294 2.018 -3.771; H 2.828 0.517 -3.003; H 1.111 0.780 -3.317; H 2.810 2.422 -1.397; H 1.061 3.774 -2.422; H 0.674 3.461 -0.720; H -0.160 2.565 -1.999; H 4.561 -1.156 -2.203; H 3.299 -2.150 -1.459; H 4.850 -1.918 -0.630; H 5.333 0.484 0.069; H 3.956 1.586 0.195; H 4.729 1.303 -1.381; H 3.145 -2.144 0.887; H 1.953 -0.998 2.715; H 0.547 -2.044 2.462; H 2.072 -2.737 3.029; H 0.539 -3.669 0.472; H 2.046 -4.367 1.086; H 1.949 -3.768 -0.579"}}, {"species": "Li", "name": "lithium atom", "formula": "Li", "spin": "doublet", "⟨S²⟩_in_ωB97M-V": 0.75, "in_PBE0-D3(BJ)": {"centre's_intrinsic_spin_population": 1.0, "dipole_moment_D": 0.0, "highest_filled_level_eV": -3.81, "orbital_gap_eV": 3.04, "zero_point_energy_kJ_per_mol": 0.0, "entropy_at_298_K_J_per_mol_K": 139, "atoms_Å": "Li 0.000 0.000 0.000"}}, {"species": "guan", "name": "the neutral radical of the N,N'-diisopropyl-2-dimethylamidoguanidinato ligand", "formula": "C9H20N3", "smiles": "CC(C)[N]C(=NC(C)C)N(C)C", "spin": "doublet", "⟨S²⟩_in_ωB97M-V": 0.786}], "notes_on_the_results": {"doubts": ["The DFT code warned of guan in CCSD(T) (reference not lowest), so that method's value is less sure."]}, "run_times": ["search over shapes, conformers and spins, with the learned potential OrbMol-v2, 2 runs (32 to 33 atoms): 133 to 256 s each on 4 vCPUs (AMD EPYC, Intel Xeon).", "PBE0-D3(BJ) relaxations and vibrations, in the DFT code, 2 runs (32 to 33 atoms): 231 to 402 s each on 16 vCPUs (AMD EPYC).", "single points in four functionals, with PBE0's charges and bond orders, in the DFT code, 2 runs (32 to 33 atoms): 90 to 194 s each on 16 vCPUs (AMD EPYC).", "PBE0-D3(BJ) relaxations and vibrations, in the DFT code (1 atoms): 8 s on 4 vCPUs (AMD EPYC).", "single points in four functionals, with PBE0's charges and bond orders, in the DFT code (1 atoms): 13 s on 4 vCPUs (AMD EPYC).", "CCSD(T) in a triple-zeta basis, and MP2 in a quadruple-zeta one, in the DFT code, 2 runs (32 to 33 atoms): 61 to 435 s each on one H200.", "CCSD(T) in a triple-zeta basis, and MP2 in a quadruple-zeta one, in the DFT code (1 atoms): 5 s on 4 vCPUs (AMD EPYC).", "CCSD(T) in a triple-zeta basis, and MP2 in a quadruple-zeta one, in the DFT code (32 atoms): 495 s on one H100.", "PBE0-D3(BJ) single points of the two unrelaxed fragments, in the DFT code (32 atoms): 33 s on 8 vCPUs (AMD EPYC)."]}